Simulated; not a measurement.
{"material": "LaIr3Ge2", "space_group": "P6/mmm (191)", "method": "Plane-wave PAW DFT in our DFT code, on a perfect, fully ordered crystal, which may really be disordered, or stable only at another pressure or temperature. The main method, r²SCAN, relaxed it at 0 K within its space group, and searched its primitive cell for a lower electronic or magnetic state. Its Fermi surface is in r²SCAN, PBEsol, LAK (the meta-GGA of Lebeda, Aschebrock and Kümmel), HSE06 and r²SCAN with spin–orbit coupling, all from that structure and any moments, with no further search. Spin–orbit coupling is left out unless it's named. The interpolated bands were cut into sheets at a row of energies, for a thermal mean at 295 K, and Chambers's formula was summed over the electrons' semiclassical orbits on them, without magnetic breakdown. Except in any section on phonons, the scattering isn't calculated. Every state is assumed to have either the same mean free path λ or the same relaxation time, whose size then cancels from the weak-field Hall coefficient. In r²SCAN, PBEsol, LAK, HSE06 and r²SCAN with spin–orbit coupling the sheets are the program's coarser ones, since the run with the usual ones failed. The Hall tensors for assumed scattering in r²SCAN, PBEsol, LAK, HSE06 and r²SCAN with spin–orbit coupling, at 295 K, and any bands' parts of them, come instead from further runs, in which our own code summed the weak-field limit of Chambers's formula over the sheets' triangles, with no orbits. Those sheets were cut at the usual accuracy, though in PBEsol, LAK, HSE06 and r²SCAN with spin–orbit coupling without the program's optional refinement.", "definitions": "The Hall tensor R is that of E = (R B) × J, and is negative for electrons. Its mean is a third of its trace. The Hall density is 1/|eR|, from that mean, and counts the carriers only for a single round pocket. ρλ is the resistivity times an equal path, and its mean is that of the mean conductivity. The Hall mobility is the size of the mean R over the mean resistivity, so in an anisotropic metal it mixes directions. It's left out where the anisotropy is extreme, or puts it above the mobility for every choice of axes. The ballistic conductance is per area of the named plane. x lies along a, y in the plane of a and b, and z at right angles to both.", "tests": "Our tests, as shares of a Hall tensor's largest component (or of 0.5e-10 m³/C, if that is more), for assumed scattering: in the main method, finer meshes and sheets moved about 4,000 metals' tensors at 0 K by a median 0.3%, about one in 100 by over 10%, and the worst by 56%. Our own sum over the triangles stands in for the orbits where the usual sheets failed, where ρλ differs over tenfold between directions, or where the tensors at 0 and 295 K lie very far apart. In PBEsol, VASP with BoltzTraP2 repeated 131 cells of up to 8 atoms within a median 2.5% for equal paths and 5% for equal times, though a tenth were over about 20% off, and the worst 73%. The finer settings moved the mean transverse magnetoresistance at 100 T nm by a median 0.3% of itself and up to 20%, where it's over 0.001%. HSE06's k-mesh is twice as coarse as the others', and neither it nor the phonons' meshes were tested.", "lab_check": "Our Hall coefficients missed their lab check, which was fixed beforehand for equal paths. In 15 nonmagnetic compounds at room temperature, two of them silicides and none an aluminide, the main method's differed from the measured ones by a median 59%, with one sign wrong, and 5 of 14 elements' signs were wrong too. For equal times the compounds' differed by 57%, with no sign wrong. With the phonons' own scattering they differed by 39%, with no sign wrong, in the 14 that gave a value. Most of the measurements are of films or were read off figures, and three doubtful ones were left out. Other studies of three of our worst misses, which we looked for only afterwards, differ from those used by up to tenfold and lie nearer to ours, so these figures may overstate our errors up to twofold.", "doubts": ["Some of these results are doubtful; see the notes after them."], "with_the_phonons'_scattering": "Its phonons weren't calculated, so its stability is unchecked too.", "Hall_coefficient_at_295_K_for_assumed_scattering_1e-10_m3_C": {"r²SCAN": {"equal_mean_free_paths": {"field along a": 2.68, "field along c": -12.2, "mean": -2.26}, "equal_relaxation_times": {"field along a": 1.36, "field along c": -11.6, "mean": -2.96}}, "PBEsol": {"equal_mean_free_paths": {"field along a": 3.44, "field along c": -13.4, "mean": -2.19}, "equal_relaxation_times": {"field along a": 1.72, "field along c": -12.2, "mean": -2.91}}, "LAK": {"equal_mean_free_paths": {"field along a": 2.27, "field along c": -12.8, "mean": -2.74}, "equal_relaxation_times": {"field along a": 1.26, "field along c": -11.7, "mean": -3.06}}, "HSE06": {"equal_mean_free_paths": {"field along a": 0.981, "field along c": -10.5, "mean": -2.86}, "equal_relaxation_times": {"field along a": 1.01, "field along c": -10.5, "mean": -2.84}}, "r²SCAN with spin–orbit coupling": {"equal_mean_free_paths": {"field along a": 0.835, "field along c": -13.7, "mean": -4.01}, "equal_relaxation_times": {"field along a": 2.38, "field along c": -13.2, "mean": -2.8}}}, "its_mean_for_equal_paths": {"sign": "All 5 methods with a value have it negative, though they share that assumption.", "range_across_methods_1e-10_m3_C": 1.82, "as_percent_of_their_mean_size": 65.0}, "from_that_mean": {"r²SCAN": {"sign": "as of electrons", "Hall_density_1e22_per_cm3": 2.76, "Hall_density_per_atom": 0.488, "Hall_mobility_for_each_nm_of_path_cm2_V_s": 1.34}, "PBEsol": {"sign": "as of electrons", "Hall_density_1e22_per_cm3": 2.85, "Hall_density_per_atom": 0.504, "Hall_mobility_for_each_nm_of_path_cm2_V_s": 1.36}, "LAK": {"sign": "as of electrons", "Hall_density_1e22_per_cm3": 2.28, "Hall_density_per_atom": 0.403, "Hall_mobility_for_each_nm_of_path_cm2_V_s": 1.65}, "HSE06": {"sign": "as of electrons", "Hall_density_1e22_per_cm3": 2.18, "Hall_density_per_atom": 0.386, "Hall_mobility_for_each_nm_of_path_cm2_V_s": 1.61}, "r²SCAN with spin–orbit coupling": {"sign": "as of electrons", "Hall_density_1e22_per_cm3": 1.56, "Hall_density_per_atom": 0.275, "Hall_mobility_for_each_nm_of_path_cm2_V_s": 2.13}}, "by_band_in_r²SCAN_for_equal_paths": {"about": "The bands near the Fermi level, upwards in energy, but for those with next to no part. Two that a screw axis sticks together on a face of the zone count as one.", "bands": [{"percent_of_the_conductivity": 41.2, "part_of_the_mean_Hall_coefficient_1e-10_m3_C": 0.463}, {"percent_of_the_conductivity": 43.6, "part_of_the_mean_Hall_coefficient_1e-10_m3_C": 1.4}, {"percent_of_the_conductivity": 15.2, "part_of_the_mean_Hall_coefficient_1e-10_m3_C": -4.12}]}, "magnetoresistance": {"about": "The rise of the resistivity in a field, in % and to no finer than 0.001, for equal paths. It depends only on the field times the path. A mean is over fields and currents along x, y and z. These values have no lab check.", "transverse_mean": {"r²SCAN": {"100 T nm": 2.0, "1000 T nm": 32.0}, "PBEsol": {"100 T nm": 2.1, "1000 T nm": 33.0}, "LAK": {"100 T nm": 2.1, "1000 T nm": 33.0}, "HSE06": {"100 T nm": 1.8, "1000 T nm": 30.0}, "r²SCAN with spin–orbit coupling": {"100 T nm": 1.3, "1000 T nm": 25.0}}, "longitudinal_mean": {"r²SCAN": {"100 T nm": 0.62, "1000 T nm": 11.0}, "PBEsol": {"100 T nm": 0.63, "1000 T nm": 11.0}, "LAK": {"100 T nm": 0.61, "1000 T nm": 10.0}, "HSE06": {"100 T nm": 0.56, "1000 T nm": 11.0}, "r²SCAN with spin–orbit coupling": {"100 T nm": 0.51, "1000 T nm": 10.0}}, "in_r²SCAN_at_100_T_nm": {"field along x": {"current along x": 0.87, "current along y": 2.2, "current along z": 3.4}, "field along y": {"current along x": 2.2, "current along y": 0.93, "current along z": 3.5}, "field along z": {"current along x": 0.54, "current along y": 0.54, "current along z": 0.063}}}, "Fermi_surface": {"r²SCAN": {"rho_lambda_1e-16_ohm_m2": {"along a": 39.0, "along c": 7.88, "mean": 16.8}, "mean_speed_1e5_m_s": 8.66, "ballistic_conductance_1e15_S_m2": {"(0001)": 0.708, "(10-10)": 0.244, "(11-20)": 0.245, "(10-11)": 0.594}}, "PBEsol": {"rho_lambda_1e-16_ohm_m2": {"along a": 39.8, "along c": 7.39, "mean": 16.2}, "mean_speed_1e5_m_s": 8.2, "ballistic_conductance_1e15_S_m2": {"(0001)": 0.751, "(10-10)": 0.245, "(11-20)": 0.246, "(10-11)": 0.626}}, "LAK": {"rho_lambda_1e-16_ohm_m2": {"along a": 38.1, "along c": 7.78, "mean": 16.6}, "mean_speed_1e5_m_s": 8.74, "ballistic_conductance_1e15_S_m2": {"(0001)": 0.717, "(10-10)": 0.248, "(11-20)": 0.25, "(10-11)": 0.603}}, "HSE06": {"rho_lambda_1e-16_ohm_m2": {"along a": 39.5, "along c": 8.48, "mean": 17.8}, "mean_speed_1e5_m_s": 10.2, "ballistic_conductance_1e15_S_m2": {"(0001)": 0.661, "(10-10)": 0.238, "(11-20)": 0.238, "(10-11)": 0.558}}, "r²SCAN with spin–orbit coupling": {"rho_lambda_1e-16_ohm_m2": {"along a": 40.3, "along c": 9.11, "mean": 18.8}, "mean_speed_1e5_m_s": 7.43, "ballistic_conductance_1e15_S_m2": {"(0001)": 0.616, "(10-10)": 0.233, "(11-20)": 0.233, "(10-11)": 0.525}}}, "at_0_K": {"Hall_coefficient_1e-10_m3_C": {"r²SCAN": {"equal_mean_free_paths": {"field along a": 0.595, "field along c": -11.9, "mean": -3.56}, "equal_relaxation_times": {"field along a": 1.07, "field along c": -11.6, "mean": -3.16}}}, "largest_change_of_a_component_with_finer_meshes_and_sheets_in_r²SCAN": {"equal_mean_free_paths": {"1e-10_m3_C": 0.12, "percent_of_the_largest_component": 1.0}, "equal_relaxation_times": {"1e-10_m3_C": 0.038, "percent_of_the_largest_component": 0.3}}}, "copper_calculated_likewise": {"Hall_coefficient_at_295_K_1e-10_m3_C": {"with_the_phonons'_scattering": {"r²SCAN": -0.399, "PBEsol": -0.389, "RPBE": -0.477}, "equal_mean_free_paths": {"r²SCAN": -0.357, "PBEsol": -0.358, "LAK": -0.35, "HSE06": -0.375}, "equal_relaxation_times": {"r²SCAN": -0.452, "PBEsol": -0.453, "LAK": -0.444, "HSE06": -0.472}}, "transverse_magnetoresistance_at_100_T_nm_percent": {"r²SCAN": 0.027, "PBEsol": 0.027, "LAK": 0.027, "HSE06": 0.028}}, "structure_in_r²SCAN": {"conventional_cell": {"lengths_A": [5.6785, 5.6785, 3.8019], "angles_deg": [90.0, 90.0, 120.0]}, "primitive_vectors_A": [[5.6785, 0.0, 0.0], [-2.8392, 4.9177, 0.0], [0.0, 0.0, 3.8019]], "fractional_sites": [["La", 0.0, 0.0, 0.0], ["Ir", 0.5, 0.0, 0.5], ["Ir", 0.0, 0.5, 0.5], ["Ir", 0.5, 0.5, 0.5], ["Ge", 0.3333, 0.6667, 0.0], ["Ge", 0.6667, 0.3333, 0.0]]}, "notes_on_the_results": {"doubts": ["In HSE06 the program warned of a possible lower state, with a gap or unpaired spins, though true metals can get that warning too. None was searched for.", "In r²SCAN its ρλ differs 5-fold between directions, so a polycrystal's Hall coefficient can lie far from this mean."]}, "run_times": ["r²SCAN relaxation of the crystal, with a search for lower electronic states, in our DFT code (6 atoms): 119 s on 32 vCPUs (AMD EPYC 9755).", "r²SCAN Fermi sheets at 295 K, with their orbits in a magnetic field, in our DFT code, in which at least one calculation stopped for want of memory: 40 s on 16 vCPUs (Intel Xeon).", "r²SCAN Fermi sheets at 295 K, with their orbits in a magnetic field, in our DFT code (6 atoms): 63 s on 16 vCPUs (AMD EPYC).", "r²SCAN Fermi sheets at 0 K, with their orbits in a magnetic field, in our DFT code, 2 runs (6 atoms): 26 to 51 s each on 16 vCPUs (AMD EPYC).", "PBEsol Fermi sheets at 295 K, with their orbits in a magnetic field, in our DFT code, in which at least one calculation stopped for want of memory: 45 s on 16 vCPUs (Intel Xeon).", "PBEsol Fermi sheets at 295 K, with their orbits in a magnetic field, in our DFT code (6 atoms): 59 s on 16 vCPUs (Intel Xeon).", "LAK Fermi sheets at 295 K, with their orbits in a magnetic field, in our DFT code, in which at least one calculation stopped for want of memory: 28 s on 16 vCPUs (AMD EPYC).", "LAK Fermi sheets at 295 K, with their orbits in a magnetic field, in our DFT code (6 atoms): 42 s on 16 vCPUs (Intel Xeon).", "HSE06 Fermi sheets at 295 K, with their orbits in a magnetic field, in our DFT code, in which at least one calculation stopped for want of memory: 55 s on 16 vCPUs (AMD EPYC).", "HSE06 Fermi sheets at 295 K, with their orbits in a magnetic field, in our DFT code (6 atoms): 42 s on 16 vCPUs (Intel Xeon).", "r²SCAN with spin–orbit coupling Fermi sheets at 295 K, with their orbits in a magnetic field, in our DFT code, in which at least one calculation stopped for want of memory: 82 s on 16 vCPUs (Intel Xeon).", "r²SCAN with spin–orbit coupling Fermi sheets at 295 K, with their orbits in a magnetic field, in our DFT code (6 atoms): 50 s on 16 vCPUs (Intel Xeon).", "r²SCAN Fermi sheets at 295 K, for the sum over their triangles, in our DFT code (6 atoms): 236 s on 16 vCPUs (AMD EPYC).", "PBEsol Fermi sheets at 295 K, for the sum over their triangles, in our DFT code (6 atoms): 18 s on 16 vCPUs (AMD EPYC).", "LAK Fermi sheets at 295 K, for the sum over their triangles, in our DFT code (6 atoms): 27 s on 16 vCPUs (AMD EPYC).", "HSE06 Fermi sheets at 295 K, for the sum over their triangles, in our DFT code (6 atoms): 40 s on 16 vCPUs (Intel Xeon).", "r²SCAN with spin–orbit coupling Fermi sheets at 295 K, for the sum over their triangles, in our DFT code (6 atoms): 48 s on 16 vCPUs (AMD EPYC)."]}